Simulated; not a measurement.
{"formula": "LaSn2Sb", "space_group": "P4/mmm", "property": "electric field gradients and quadrupole couplings", "method": {"name": "r²SCAN+rVV10", "program": "dft", "known_error": "In our tests on 74 crystals, 83 quadrupole couplings of various elements lay typically 10% from the measured ones, and within 25% four times in five, though small ones can be far off."}, "notes": ["The gradients are for atoms at rest. Vzz is the tensor's principal value of largest size. A coupling is the size of eQVzz/h, for the isotope's tabulated quadrupole moment Q (Stone, IAEA, INDC(NDS)-0833, 2021).", "Spin–orbit coupling is left out, which can move the gradients at and beside Sn and Sb. In our tests it moved some heavy elements' by next to nothing, and Bi's in Bi₂Se₃ by over half."], "caution": "Some of these results are doubtful; see the notes after them.", "values": {"sites": {"La": {"Vzz_1e21_V_per_m2": 4.0, "asymmetry": 0.0, "isotope": "139La", "quadrupole_coupling_size_MHz": 19.9, "highest_NQR_line_MHz": 4.27}, "Sn": {"Vzz_1e21_V_per_m2": 15.8, "asymmetry": 0.3}, "Sb": {"Vzz_1e21_V_per_m2": 30.5, "asymmetry": 0.0, "Vzz_axis": "along c", "isotope": "121Sb", "quadrupole_coupling_size_MHz": 400, "highest_NQR_line_MHz": 120}}}, "structure": {"cell": {"a": 4.676, "c": 5.035}, "sites": [["La", "1a", 0, 0, 0], ["Sn", "2e", 0, 0.5, 0.5], ["Sb", "1c", 0.5, 0.5, 0]], "relaxed_in": "r²SCAN+rVV10", "starting_structure": "a calculated one from the Alexandria database"}, "ground_state": {"method": "r²SCAN+rVV10", "program": "dft", "energy_above_hull_meV_per_atom": 118, "magnetic_order": "none"}, "notes_on_the_results": {"notes": ["By Löwdin's projections, Sb's p orbital along the axis of Vzz holds 0.95 electrons, and the two across it 1.18 each on average. These counts move charge from anions to cations, so they compare only between sites with like neighbours, and to about 0.03 electron. In our tests such counts followed large changes of a gradient, but not always those of about 10%.", "At La and Sn, a coarser mesh of k-points may change the gradient by up to a quarter, or by 0.04 × 10²¹ V/m² where it is small."]}, "run_times": {"this_property": ["r²SCAN+rVV10 single point with electric field gradients, 2 runs (4 atoms): 8 s (3,600 k-points) and 18 s (9,248 k-points) on 16 vCPUs (AMD EPYC).", "r²SCAN+rVV10 single point (4 atoms, 1,764 k-points): 19 s on 4 vCPUs (AMD EPYC).", "Together these used 8.2 vCPU-minutes."]}}